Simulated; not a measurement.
{"material": "amorphous Al₆₁Si₂₆Ta₁₃ oxide", "nominal_atomic_percent": {"Al": 22.1, "O": 63.77, "Si": 9.42, "Ta": 4.71}, "how_its_cells_were_made": "The learned potential PET-MAD-S 1.6 cooled 6 melts of about 99 atoms (starting temperature 3700 to 4400 K) at 81 to 96 K/ps, with its pressure corrected to DFT's, to 45% of their starting temperature, and then to 300 K in a few ps. VASP, in r²SCAN+rVV10 without spin, then relaxed each glass's atoms and volume at 0 K. Springs kept the hot anions from pairing. So fast a quench leaves more disorder than a real glass has, and the composition may really crystallise or unmix.", "cell": "Number 6 of 6. One cell's values scatter about the glass's.", "atoms_in_the_cell": {"Al": 23, "O": 65, "Si": 9, "Ta": 5}, "structure": {"method": "A learned potential's quench, last relaxed in r²SCAN+rVV10 by our DFT code.", "cubic_cell_side_angstrom": 10.644, "positions_angstrom": {"Al": [[8.84, 5.21, 5.35], [4.29, 1.22, 2.03], [2.69, 1.6, 6.81], [9.36, 6.26, 1.49], [9.78, 4.95, 9.8], [1.6, 1.44, 3.98], [10.46, 1.84, 10.61], [6.5, 3.71, 3.85], [6.63, 3.66, 9.58], [3.42, 3.72, 2.29], [2.91, 6.52, 7.8], [5.95, 2.51, 7.09], [5.59, 0.92, 9.86], [9.5, 0.06, 2.36], [0.8, 3.41, 8.3], [2.8, 9.51, 6.06], [2.91, 1.83, 10.01], [7.08, 10.41, 1.0], [3.54, 9.58, 8.62], [1.59, 4.38, 5.13], [0.44, 6.27, 6.94], [4.38, 2.49, 4.81], [4.08, 8.65, 0.85]], "O": [[2.34, 2.53, 8.49], [1.43, 1.02, 0.19], [9.21, 4.54, 1.11], [10.59, 4.97, 8.13], [7.73, 2.76, 10.62], [5.99, 3.12, 5.38], [7.83, 6.89, 2.06], [8.83, 3.5, 5.58], [5.76, 9.42, 3.12], [5.57, 2.35, 8.94], [4.8, 7.1, 0.02], [0.01, 6.56, 2.68], [8.04, 8.24, 9.59], [4.81, 3.76, 3.34], [8.36, 5.99, 6.83], [10.64, 5.44, 5.28], [2.87, 8.71, 10.06], [0.14, 7.9, 6.16], [7.11, 0.07, 9.79], [8.57, 9.89, 7.34], [2.11, 0.38, 5.25], [3.46, 5.53, 9.14], [6.2, 6.65, 8.28], [3.91, 0.43, 9.68], [8.88, 10.07, 0.79], [7.02, 10.41, 5.25], [7.69, 0.27, 2.74], [0.91, 9.15, 1.09], [1.8, 6.75, 0.78], [9.37, 0.94, 5.45], [0.18, 3.43, 9.99], [8.07, 5.05, 9.33], [1.28, 7.03, 8.46], [10.11, 6.59, 10.54], [0.44, 2.73, 4.39], [9.88, 9.41, 3.58], [0.79, 0.51, 2.64], [6.5, 4.16, 7.74], [4.45, 1.62, 6.49], [3.02, 2.07, 3.15], [2.74, 3.05, 5.54], [8.61, 7.16, 4.53], [10.56, 9.18, 9.26], [5.25, 1.16, 3.67], [7.53, 3.02, 2.67], [5.58, 4.62, 10.56], [2.6, 10.56, 7.51], [5.84, 7.1, 4.01], [3.57, 2.54, 0.85], [1.72, 7.73, 3.96], [5.31, 9.3, 8.49], [3.24, 8.2, 7.32], [2.12, 5.57, 6.5], [5.82, 9.1, 0.62], [5.72, 0.98, 1.02], [3.96, 8.91, 4.91], [2.19, 4.78, 3.42], [7.46, 5.17, 4.12], [3.8, 7.77, 2.45], [9.61, 1.91, 1.52], [3.5, 5.22, 1.33], [7.39, 1.53, 7.18], [0.37, 2.5, 6.89], [9.74, 1.08, 9.26], [3.27, 10.33, 1.65]], "Si": [[4.29, 5.54, 10.53], [8.42, 3.1, 1.38], [8.07, 0.4, 6.32], [6.46, 0.07, 3.79], [10.0, 2.43, 5.61], [1.65, 10.52, 1.39], [4.77, 8.3, 3.73], [7.35, 6.7, 3.58], [7.33, 5.53, 7.93]], "Ta": [[2.09, 6.51, 2.55], [0.97, 7.91, 10.09], [10.44, 7.85, 4.34], [6.21, 8.09, 9.53], [8.88, 10.08, 9.2]]}}, "density": {"method": "The volume that VASP's r²SCAN+rVV10 gave after the learned potential's quench.", "known_error": "It was 4% from the measured density (root mean square) in 45 oxide glasses and dense films.", "g_per_cm3": 3.88}, "thermal_conductivity": {"method": "Calculated by the harmonic theory of Allen and Feldman, in r²SCAN+rVV10 without spin, by our plane-wave PAW DFT code. That relaxed the cell's atoms again at its volume, to 0.003 eV/Å, and found its force constants by perturbation theory, at 500 eV and Γ. They were interpolated to 4×4×4 wavevectors, with the long-ranged forces of the Born charges. A mode's diffusivity sums its couplings to the others by the heat flux, and we gave that sum's delta function a Gaussian's standard deviation of 1.4 meV, which is four spacings of the lower half of the modes. The modes have Bose–Einstein statistics, and the structure is frozen at every temperature. Anharmonicity, the long free paths of sound waves, any electrons' heat and a film's interfaces are left out.", "known_error": "It usually reads low, and it failed its check on films. For about 55 bulk oxide glasses at room temperature, it gave a median 0.8 of the measured value, and 0.65 to 1.1 for eight in ten. About a quarter of those were measured as diffusivities, which we multiplied by our own heat capacities. For 19 oxide and nitride films the median was 0.8 too, but that range was 0.5 to 1.6, and it predicted the changes between one laboratory's films no better than assuming none. In–Zn and In–Ga–Zn oxides read 0.45 to 0.75, and no oxide of Hf or Zr could be checked. Other temperatures are nearly unchecked, and the cold values can be much lower still, as Si₃N₄'s was at 100 K.", "at_300_k_w_per_m_k": 1.03, "along_x_y_and_z_at_300_k_w_per_m_k": [1.02, 0.996, 1.07], "by_temperature_w_per_m_k": {"100 K": 0.421, "150 K": 0.642, "200 K": 0.812, "250 K": 0.938, "300 K": 1.03, "400 K": 1.15, "500 K": 1.23, "600 K": 1.27}}, "dielectric_response": {"method": "Perturbation theory in r²SCAN+rVV10 by our DFT code, on a shifted 2×2×2 mesh, with the ions' part from the harmonic modes at Γ. One soft mode can dominate that part in a cell.", "known_error": "These weren't themselves checked against measurements. In 356 oxide cells both constants were a median 2% above those of a method in VASP, whose static constant erred by about 25% against measured oxides. That one was 1.6 to 1.8 times too high for five of nine films with much La or Zr, and only 0.4 to 0.6 of the four highest measured constants, those of Nb₂O₅, SrTa₂O₆, LaLuO₃ and a bismuth borate.", "electronic_dielectric_constant": 2.92, "static_dielectric_constant": 8.2, "mean_born_charges_e": {"Al": 2.89, "O": -1.88, "Si": 3.29, "Ta": 5.2}}, "run_times": ["r²SCAN+rVV10 relaxation, perturbation theory with a field and Allen–Feldman sums in our DFT code (102 atoms): 816 s on 16 vCPUs (Intel Xeon)."]}